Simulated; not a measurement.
{"formula": "VNiAl2", "space_group": "P4/mmm", "property": "magnetic ground state among collinear orders", "method": {"name": "r²SCAN", "program": "dft", "known_error": "On metals of V to Ni other than oxides and halides in our tests, it told rightly whether a magnet has a net moment or is an antiferromagnet in 82 of 96, made strong magnets' net moments 14% too large on average, and gave moments to 13 of 22 that have no magnetic order. Its competing phases and elements may have used any of our builds. Put on one zero, their energies agreed within 0.13 meV per atom in nine of ten, but about one magnetic run in fifty ended in another state."}, "notes": ["The moments are spins alone, and a site's is that within a sphere whose radius is about 0.4 of its atom's shortest bond.", "Plain r²SCAN's moments in the antiferromagnetic metals that we tested were about right where the measured ones are large, but 1 to 2 μB too high where those are about 2 μB or less. Plain r²SCAN also gives moments, small or large, to many metals that have no magnetic order."], "caution": "Some of these results are doubtful; see the notes after them.", "values": {"magnetic_order": "antiferromagnetic", "kind_of_order_is_decided_in_this_method": true, "net_moment_μB_per_formula_unit": 0.0, "site_moments_μB": {"V": [1.51, -1.51], "Ni": [0.18, -0.18]}, "list_of_orders": [{"order": "the ground state's order (spins opposed in all of the V–V pairs at 2.74 Å)", "energy_meV_per_magnetic_atom": -85}, {"order": "spins opposed in half of the V–V pairs at 2.74 Å (0.5 μB on V)", "energy_meV_per_magnetic_atom": -6.0}, {"order": "no moments", "energy_meV_per_magnetic_atom": 0}]}, "structure": {"cell": {"a": 2.737, "c": 7.03}, "sites": [["V", "1a", 0, 0, 0], ["Ni", "1b", 0, 0, 0.5], ["Al", "2h", 0.5, 0.5, 0.2818]], "relaxed_in": "r²SCAN", "starting_structure": "a calculated one from the Alexandria database"}, "ground_state": {"method": "r²SCAN", "program": "dft", "energy_above_hull_meV_per_atom": 20}, "notes_on_the_results": {"notes": ["By their coarse meshes of k-points, the list's energies can be several meV off.", "Spins are opposed in all of the V–V pairs at 2.74 Å and in none at 3.87 Å. The spins form alternating (110) layers, 1.9 Å apart. Only some starts reach its moments, and DFT often gives such a metal moments that the real one lacks, so this one's may not be real.", "This is the lowest state found from 14 collinear starts. The list's distances and energies, per V, are from rougher runs with fewer k-points, on one structure close to the final one. With the two compared states relaxed and with the full k-points, this state lies 66 meV per V below the state without moments."]}}